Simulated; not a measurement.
{"formula": "RbSnClF2", "space_group": "Cm", "property": "Bader charges", "method": {"name": "r²SCAN+rVV10, with Bader's analysis of the density", "program": "our DFT code", "known_error": "In our tests on over 100 crystals, our DFT code's and VASP's mean charges of an element differed by 0.01 e in the median, and by about 0.3 e at most, in perchlorates, where our DFT code's match a calculation with all the electrons."}, "notes": ["A Bader charge is not an oxidation state: in a salt it's usually smaller, and in an alloy it also counts how the atoms share the space.", "Our own script averages the atoms' charges, and gives any maximum of the density on a bond between two like atoms of a non-metal or metalloid to those atoms.", "The values leave out spin–orbit coupling.", "The remaining notes are on the crystal's structure and ground state.", "The gap of a halide in r²SCAN+rVV10 is typically 25 to 35% too narrow, by our tests."], "caution": "The crystal's structure or ground state is in some doubt; see the notes after the results.", "structure": {"cell": {"a": 6.671, "b": 6.633, "c": 5.882, "beta": 108.81}, "sites": [["Rb", "2a", 0, 0, 0], ["Sn", "2a", 0.4144, 0, 0.6223], ["Cl", "2a", 0.5151, 0, 0.0935], ["F", "4b", 0.1506, 0.2814, 0.7023]], "relaxed_in": "r²SCAN+rVV10", "starting_structure": "a calculated one, made by putting other elements into a structure from the Materials Project or the Crystallography Open Database and relaxing it with the learned potential PET-OMat"}, "values": {"mean_charges_e": {"Rb": 0.88, "Sn": 1.5, "Cl": -0.74, "F": -0.82}, "mean_basin_volumes_Å3": {"Rb": 26.4, "Sn": 25.0, "Cl": 33.6, "F": 16.6}}, "ground_state": {"method": "r²SCAN+rVV10", "program": "our DFT code", "energy_above_hull_meV_per_atom": 53, "magnetic_order": "none"}, "notes_on_the_results": {"notes": ["The basins leave out 4% of the cell, where the density is under 0.001 electrons per bohr³.", "The remaining notes are on the crystal's structure and ground state.", "The crystal's relaxation moved far from the starting structure."]}, "run_times": {"this_property": ["Our DFT code, r²SCAN+rVV10 single point with Bader charges (5 atoms, 320 k-points): 22 s on 4 vCPUs (Intel Xeon)."]}}